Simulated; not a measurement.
{"formula": "La2PdScO6", "space_group": "C2/m", "property": "refractive index and optical absorption", "method": {"name": "r²SCAN by independent particles, moved to HSE06's gap, without excitons, local fields, phonons or spin–orbit coupling", "program": "dft", "known_error": "We have no test on magnets, and in our tests on 54 other crystals with direct gaps over 1.2 eV, it missed the refractive index measured below the gap by 3% on average."}, "notes": ["The onsets share the error of HSE06's gap. In our one test on a magnet of a 4d or 5d metal HSE06's gap was about 2 eV wider than the measured one, and in 44 magnetic insulators of 3d metals it missed by 0.7 eV on average.", "The remaining notes are on the crystal's structure and ground state.", "r²SCAN can choose the wrong magnetic order, or give one to a crystal that really has none."], "caution": "Some of these results are doubtful; see the notes after them.", "values": {"refractive_index_at_long_wavelengths": 2.3, "electronic_permittivity": 5.29, "refractive_index_at_589_nm": 2.48, "refractive_index_at_589_nm_by_polarisation": {"along b": 2.33, "at 4° from c": 2.41, "nearly perpendicular to the bc plane": 2.69}, "birefringence_at_long_wavelengths": 0.138, "birefringence_at_589_nm": 0.36, "abbe_number": null, "onset_of_direct_absorption_at_1_per_μm_eV": 2.59, "onset_above_band_gap_eV": 0.15, "onset_of_direct_absorption_at_10_per_μm_eV": 2.6, "direct_absorption_at_589_nm_per_μm": 0, "efficiency_of_an_ideal_solar_cell_0.5_μm_thick_by_direct_absorption_percent": 9.2}, "structure": {"cell": {"a": 10.051, "b": 5.572, "c": 5.657, "beta": 123.13}, "sites": [["La", "4i", 0.2538, 0, 0.7693], ["Pd", "2a", 0, 0, 0], ["Sc", "2d", 0, 0.5, 0.5], ["O", "4i", 0.263, 0, 0.3677], ["O", "8j", 0.0613, 0.2477, 0.8151]], "relaxed_in": "r²SCAN", "starting_structure": "a calculated one from the Alexandria database"}, "ground_state": {"method": "r²SCAN", "program": "dft", "energy_above_hull_meV_per_atom": 66, "magnetic_order": "antiferromagnetic"}, "notes_on_the_results": {"notes": ["Every transition is moved up by 1.36 eV, which makes the least direct gap 2.59 eV, as in HSE06. The band gap in HSE06 is 2.43 eV, and without phonons nothing is absorbed between the two.", "The transition across r²SCAN's least direct gap is weak: its Kane energy 2|p|²/m is 0.31 eV, as a mean over polarisations. No transition at that point up to 3.0 eV higher has a mean Kane energy of 1 eV. But absorption is strong just above that gap, so the transition across the least direct gap doesn't describe the edge.", "The polarisations' onsets lie close together: their spread, from where one reaches 1 per μm to where all do, is 0.01 eV.", "Up to 10 eV, the mean ε₂, smoothed by 0.1 eV, has peaks of 4.3 at 2.7 eV, 4.0 at 4.8 eV and 6.0 at 7.5 eV.", "The mean index rises by 0.6936 from 656 to 486 nm, for an Abbe number of 2.1, which doesn't count, since the crystal absorbs at or near those wavelengths.", "Sunlight (AM1.5G) offers 7.0 mA/cm² above the band gap of 2.43 eV, of which a film 500 nm thick on a mirror, with no reflection at its front, absorbs 4.7 by direct transitions. With only the radiative loss of a perfect absorber with that gap, a film's efficiency would be 9.2%. That is as uncertain as the absorption near the edge.", "The shift exceeds the gap that it corrects, so the strength of the absorption near the edge is uncertain. Where that absorption is strong, the index is uncertain too, even at long wavelengths. In a magnet one shift for all transitions is crude, and those within an ion's own shell, which colour many such crystals, are missing. r²SCAN misplaces the f levels of La, so the transitions from or to them are unreliable.", "The remaining notes are on the crystal's structure and ground state.", "Without a U, the gap in r²SCAN of a compound with moments on an open d shell can be several times too narrow."]}, "run_times": {"this_property": ["HSE06 single point with band energies (20 atoms, 32 k-points, bands at 9 k-points, spin-polarised): 76 s on 16 vCPUs (AMD EPYC).", "r²SCAN single point with independent-particle optics (20 atoms, 168 k-points, 214 bands, k·p interpolation between the k-points, spin-polarised): 2.4 min on 16 vCPUs (AMD EPYC).", "r²SCAN single point with independent-particle optics (20 atoms, 168 k-points, 1 k-point for the optics, 94 empty bands, spin-polarised): 86 s on 16 vCPUs (AMD EPYC).", "Together these used 82 vCPU-minutes."]}}